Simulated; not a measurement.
{"formula": "Sc4C3", "space_group": "I-43d", "property": "point defect", "of": {"defect": "Zn on Sc's site"}, "method": {"name": "r²SCAN supercell at one k-point, searched from several starting structures in PBEsol, corrected for its size, and set against HSE06's band edges", "program": "VASP 6.6.1, with our DFT code for the band edges and the permittivity, and pydefect 0.10.1 for the correction", "known_error": "Twenty-four acceptors' levels were 0.26 eV from measured ones on average, and mostly too deep; formation energies were 0.5 eV off for Schottky and Frenkel pairs, nearly all in halides, and a like calculation of neutral oxygen vacancies was 0.8 eV off."}, "notes": ["Charges from +1 to −1 were calculated, in a supercell of 56 atoms whose images lie 10.2 Å apart. There, at one mean-value k-point, away from Γ, VASP relaxed eight defect structures with PBEsol, and then, with r²SCAN, the best at each charge that the defect held. A relaxation stops, often at its first step in the second functional, once it is predicted to gain under 4 meV more in the first or 8 meV in the second, and that gain is counted. One that runs out of steps may have up to 50 meV left. The size correction (after Kumagai and Oba) uses a static permittivity of 52.", "Only the nearest neighbours are listed, so longer bonds may be left out.", "The remaining notes are on the crystal's structure and ground state.", "In an intermetallic compound, boride, carbide or silicide of a transition metal, the gap in r²SCAN can be too wide as well as too narrow."], "caution": "Some of these results are doubtful; see the notes after them.", "structure": {"cell": {"a": 7.203}, "sites": [["Sc", "16c", 0.0491, 0.0491, 0.0491], ["C", "12a", 0.375, 0, 0.25]], "relaxed_in": "r²SCAN", "starting_structure": "a calculated one from the Materials Project"}, "values": {"host_band_gap_eV": 1.01, "stable_charges": [0, -1], "transition_levels": [{"charges": "0/-1", "above_valence_band_eV": 0.0, "below_conduction_band_eV": 1.01, "kind": "shallow acceptor"}], "formation_energy_with_fermi_level_at_valence_band_top_eV": {"0": 1.95, "-1": 1.95}, "formation_energy_with_fermi_level_in_mid_gap_eV": 1.45, "growth_for_these_energies": {"favours_the_defect": "most", "chemical_potentials_from_elements_at_0_K_eV": {"Zn": -0.31, "Sc": -0.9}, "in_equilibrium_with": ["solid Sc₁₅C₁₉ from the Materials Project", "solid Sc₃Zn₃C from Alexandria"]}}, "ground_state": {"method": "r²SCAN", "program": "our DFT code", "energy_above_hull_meV_per_atom": 0, "magnetic_order": "none"}, "notes_on_the_results": {"notes": ["Aligned by the mean electrostatic potential, HSE06's valence-band top lies 0.16 eV below r²SCAN's, and its conduction-band bottom 0.27 eV above r²SCAN's, whose gap is 0.58 eV with the supercell's settings. Unless it is said below, a deep level stays put while those edges move, so its depth changes by that edge's shift.", "The level (0/−1) is shallow: no deeper state of its hole was found by a search that began in PBEsol, and a hydrogen-like model with a calculated band mass of 0.27 free-electron masses binds it by under 0.01 eV.", "At a charge of −1, it has 3 C at 2.12 Å, where Sc had 3 C at 2.25 Å, and lies 0.4 Å off the site.", "With the Fermi level at the valence-band top, the formation energy is 4.15 eV at a charge of +1. By these runs that charge is never stable, and in a larger cell the defect may not keep it."]}, "run_times": {"this_property": ["Our DFT code, r²SCAN single point (14 atoms, 4×4×4 k-mesh): 8 s on 4 vCPUs (AMD EPYC).", "Our DFT code, HSE06 single point with band energies (14 atoms, 5×5×5 k-mesh, bands at 2 k-points): 63 s on 16 vCPUs (AMD EPYC).", "Our DFT code, r²SCAN single point with band energies (14 atoms, 5×5×5 k-mesh, bands at 4 k-points): 8 s on 4 vCPUs (AMD EPYC).", "Our DFT code, r²SCAN DFPT Γ-point phonons, permittivity and Born charges with their ground state (14 atoms, 6×6×6 k-mesh, 10×10×10 k-mesh for the density and further k-points of its own for the field's response): 57 s on 16 vCPUs (AMD EPYC).", "pydefect, finite-size charge corrections, 7 runs: 2 to 3 s each on 4 vCPUs (AMD EPYC), summing to 15 s.", "Its runs, timed or not, include those on the perfect crystal, and any on an element, but not those behind its hull of competing phases."]}}